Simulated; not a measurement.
{"formula": "BaAg2GeSe4", "space_group": "I222", "property": "electronic permittivity and Born charges", "method": {"name": "HSE06 perturbation theory, with the ions held, on the structure from r²SCAN+rVV10", "program": "dft", "known_error": "In our tests of HSE06 on 19 crystals without moments, the electronic permittivity was typically 2% from the measured one, and at worst 35% too low."}, "notes": ["The indices and the reflectance, at normal incidence, hold well below the gap and above the vibrations, and the polarisability is by Clausius and Mossotti's relation. A single permittivity is a mean over directions, and the single index and the reflectance follow from the mean electronic permittivity. The principal indices are listed lowest first, and the birefringence is their spread.", "Tensors have x along a and y in the plane of a and b, and a Born tensor is that of the atom at its site's listed position, with a row for each direction of the field.", "The structure's stability wasn't tested in HSE06.", "The remaining notes are on the crystal's structure and ground state.", "r²SCAN+rVV10 puts Cu's and Ag's filled d levels too high, so such a compound's gap is typically 0.6 to 1.1 eV too narrow, and can close."], "caution": "Some of these results are doubtful; see the notes after them.", "structure": {"cell": {"a": 7.05, "b": 7.276, "c": 8.221}, "sites": [["Ag", "4i", 0, 0, 0.3148], ["Ba", "2b", 0.5, 0, 0], ["Ge", "2d", 0, 0.5, 0], ["Se", "8k", 0.1927, 0.3081, 0.8377]], "relaxed_in": "r²SCAN+rVV10", "starting_structure": "a measured one from the Crystallography Open Database"}, "values": {"electronic_permittivity": 6.62, "refractive_index": 2.57, "principal_refractive_indices": [2.451, 2.586, 2.678], "birefringence": 0.227, "reflectance_below_the_gap": 0.194, "electronic_polarisability_Å3_per_formula_unit": 32.8, "electronic_permittivity_tensor": [[7.17, 0, 0], [0, 6.69, 0], [0, 0, 6.01]], "born_charges_e": [{"site": "Ag", "mean": 1.12, "tensor": [[1.36, -0.06, 0], [-0.22, 1.37, 0], [0, 0, 0.64]]}, {"site": "Ba", "mean": 2.81, "tensor": [[2.45, 0, 0], [0, 2.95, 0], [0, 0, 3.04]]}, {"site": "Ge", "mean": 2.65, "tensor": [[2.86, 0, 0], [0, 2.29, 0], [0, 0, 2.79]]}, {"site": "Se", "mean": -1.93, "tensor": [[-2.01, 0.48, 0.01], [0.29, -2.0, -0.2], [-0.06, -0.27, -1.78]]}]}, "ground_state": {"method": "r²SCAN+rVV10", "program": "dft", "energy_above_hull_meV_per_atom": 0, "magnetic_order": "none"}, "notes_on_the_results": {"notes": ["Those differ slightly, which adds to the error of any difference between the runs, and can by itself fail a check.", "The field's first k-mesh was too coarse, so HSE06's response is from a finer one.", "Where the gap without exact exchange is narrow or closed, as it is here, HSE06's electronic permittivity can be far off."]}, "run_times": {"this_property": ["HSE06 single point (8 atoms, 45 k-points): 16 s on 16 vCPUs (AMD EPYC).", "HSE06 DFPT permittivity and Born charges with their ground state (8 atoms, 45 k-points): 12 min on 32 vCPUs (AMD EPYC).", "HSE06 DFPT permittivity and Born charges with their ground state (8 atoms, 192 k-points, further k-points of its own for the field's response): 5.9 min on 32 vCPUs (AMD EPYC).", "Together these used 9.8 vCPU-hours."]}}